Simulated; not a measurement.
{"formula": "CsNpSeS", "space_group": "P-3m1", "property": "band gap", "method": {"name": "HSE06, without phonons or spin–orbit coupling", "program": "dft", "known_error": "We have no test on such magnets, and in our tests on four magnetic dioxides of actinides HSE06 missed the measured gap by 0.3 eV on average."}, "notes": ["The least direct gap is taken within one spin.", "HSE06 with spin–orbit coupling isn't set up here for magnets.", "Spin–orbit coupling, which is left out, splits a partly filled f shell, and may change this gap markedly.", "The remaining notes are on the crystal's structure and ground state.", "A partly filled 5f shell has several states in r²SCAN, and a calculation can end in one that is up to 0.1 eV per atom above the lowest, with another gap and another ranking of the magnetic orders.", "The ground state's moments on neptunium are the spins alone, without the orbital moments that spin–orbit coupling brings. The real moments on neptunium, and their order, may be quite different, or they may vanish.", "r²SCAN puts the filled 5f levels of neptunium too high and the empty ones too low, so the real gap may be much wider than r²SCAN's.", "The ground state's two gaps alone don't show whether spin–orbit coupling has inverted the bands.", "r²SCAN+rVV10 can choose the wrong magnetic order, or give one to a crystal that really has none."], "caution": "The crystal's structure or ground state is in some doubt; see the notes after the results.", "structure": {"cell": {"a": 4.266, "c": 16.281}, "sites": [["Cs", "2d", "1/3", "2/3", 0.2424], ["Np", "1a", 0, 0, 0], ["Np", "1b", 0, 0, 0.5], ["Se", "2d", "1/3", "2/3", 0.5989], ["S", "2d", "1/3", "2/3", 0.9109]], "relaxed_in": "r²SCAN+rVV10", "starting_structure": "a calculated one from the Open Quantum Materials Database"}, "values": {"band_gap_eV": 0.99, "gap_type": "indirect", "valence_top_at": "Γ", "conduction_bottom_at": "M", "least_direct_gap_eV": 1.43, "least_direct_gap_at": "M", "band_gap_with_spin_orbit_eV": null}, "ground_state": {"method": "r²SCAN+rVV10", "program": "dft", "energy_above_hull_meV_per_atom": 2, "band_gap_eV": 0.25, "band_gap_with_spin_orbit_eV": 0.1, "magnetic_order": "ferromagnetic", "kind_of_order_is_decided_in_this_method": false}, "notes_on_the_results": {"notes": ["Both edges belong to the majority spin.", "The remaining notes are on the crystal's structure and ground state.", "The magnetic order is undecided, since the states that were compared may fill their orbitals differently.", "The gap depends on the magnetic order: on the k-points of the final runs in r²SCAN+rVV10, an order with opposed spins at +4.1 meV per Np has a gap about 0.7 eV wider than the given order's.", "A run with spin–orbit coupling can settle in several states, so it was started both afresh and from the saved density of a run without the coupling. The start from the density gives the values with the coupling, since it ended 142 meV per Np atom below the fresh start, which had no gap, or one under 0.05 eV. The run without the coupling on the same k-mesh was started from the saved density too, since a fresh one doesn't reliably find the ground state. These starts can't rule out a still lower state. Each run that read the density was on the DFT code, and its time includes a repeat of the run that saved it."]}, "run_times": {"this_property": ["HSE06 single point with band energies, 2 runs (8 atoms, 36 k-points, bands at 3 k-points, spin-polarised): 2.4 to 2.6 min each on 16 vCPUs (Intel Xeon).", "PBEsol+U single point, 2 runs (8 atoms, 16 k-points, spin-polarised): 11 to 70 s each on 4 vCPUs (Intel Xeon).", "PBEsol+U search for the lowest filling of the orbitals (8 atoms, 16 k-points, spin-polarised, light settings): 98 s on 4 vCPUs (Intel Xeon).", "Together these used 92 vCPU-minutes."]}}